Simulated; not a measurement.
{"formula": "Y6AgAu5", "space_group": "Cmmm", "property": "Bader charges", "method": {"name": "r²SCAN, with Bader's analysis of the density", "program": "our DFT code", "known_error": "In our tests on over 100 crystals, our DFT code's and VASP's mean charges of an element differed by 0.01 e in the median, and by about 0.3 e at most, in perchlorates, where our DFT code's match a calculation with all the electrons."}, "notes": ["Sites are numbered by element in the order of the structure's list, and are given only where an element's atoms differ by 0.05 e or more.", "A Bader charge is not an oxidation state: in a salt it's usually smaller, and in an alloy it also counts how the atoms share the space.", "Our own script averages the atoms' charges, and gives any maximum of the density on a bond between two like atoms of a non-metal or metalloid to those atoms.", "Electrons between the atoms, as in an electride, count as an atom's unless the density has a maximum there.", "The values leave out spin–orbit coupling."], "structure": {"cell": {"a": 5.065, "b": 15.259, "c": 7.185}, "sites": [["Y", "4k", 0, 0, 0.2547], ["Y", "8n", 0, 0.3318, 0.2501], ["Ag", "2b", 0.5, 0, 0], ["Au", "2c", 0.5, 0, 0.5], ["Au", "4i", 0, 0.1586, 0], ["Au", "4j", 0, 0.1685, 0.5]], "relaxed_in": "r²SCAN", "starting_structure": "a calculated one from the Alexandria database"}, "values": {"mean_charges_e": {"Y": 1.71, "Ag": -1.26, "Au": -1.8}, "charges_of_unlike_sites_e": {"Au1": -1.83, "Au2": -1.85, "Au3": -1.74}, "mean_basin_volumes_Å3": {"Y": 15.8, "Ag": 27.3, "Au": 31.1}}, "ground_state": {"method": "r²SCAN", "program": "our DFT code", "energy_above_hull_meV_per_atom": 28, "magnetic_order": "none"}, "run_times": {"this_property": ["Our DFT code, r²SCAN single point with Bader charges (12 atoms, 320 k-points): 14 s on 16 vCPUs (AMD EPYC)."]}}